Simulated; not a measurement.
{"formula": "Rb2ThF6", "space_group": "P-62m", "property": "point defect", "of": {"defect": "Ta on Th's site"}, "method": {"name": "r²SCAN supercell at one k-point, searched from several starting structures in PBEsol, corrected for its size, and set against HSE06's band edges", "program": "VASP 6.6.1, with our DFT code for the band edges and the permittivity, and pydefect 0.10.1 for the correction"}, "notes": ["Charges from +2 to −3 were calculated, in a supercell of 54 atoms whose images lie 10.3 Å apart. There, at one mean-value k-point, away from Γ, VASP relaxed 23 defect structures with PBEsol, and then, with r²SCAN, the best at each charge that the defect held. A relaxation stops, often at its first step in the second functional, once it is predicted to gain under 4 meV more in the first or 8 meV in the second, and that gain is counted. One that runs out of steps may have up to 50 meV left. The size correction (after Kumagai and Oba) uses a static permittivity of 5.9 to 11.5 by axis.", "The band edges are HSE06's, by our DFT code, 8.7 eV apart. Aligned by the mean electrostatic potential, HSE06's valence-band top lies 1.05 eV below r²SCAN's, and its conduction-band bottom 0.54 eV above r²SCAN's, whose gap is 7.13 eV with the supercell's settings. These values leave out spin–orbit coupling, which narrows the ground state's gap by 0.04 eV. Unless it is said below, a deep level stays put while those edges move, so its depth changes by that edge's shift.", "Each charge's spin was chosen at a k-point that splits degenerate levels, and in PBEsol unless another came close there, so a higher one may be the true one. Only the nearest neighbours are listed, so longer bonds may be left out.", "The remaining notes are on the crystal's structure and ground state.", "The gap of a halide in r²SCAN is typically 25 to 35% too narrow, by our tests."], "caution": "Some of these results are doubtful; see the notes after them.", "values": {"stable_charges": null, "transition_levels": null}, "structure": {"cell": {"a": 6.854, "c": 3.837}, "sites": [["Rb", "2c", "1/3", "2/3", 0], ["Th", "1b", 0, 0, 0.5], ["F", "3f", 0.2201, 0, 0], ["F", "3g", 0.6657, 0, 0.5]], "relaxed_in": "r²SCAN", "starting_structure": "a measured one from the Crystallography Open Database"}, "ground_state": {"method": "r²SCAN", "program": "our DFT code", "energy_above_hull_meV_per_atom": 0, "magnetic_order": "none"}, "notes_on_the_results": {"notes": ["The defect's levels aren't settled, since at a charge of −3 a run didn't finish or didn't settle.", "The study goes on without counting those runs of the defect, so none of the numbers below is settled. That leaves no calculated state at a charge of −3, though one there may be stable. It may lie far lower, so any formation energy below may be far too high, and any charge beyond those that were calculated is a guess. As the Fermi level rises through the gap, the defect's charge goes from +1 to 0, then −1. (+1/0) lies 6.01 eV above the valence-band top and 2.71 eV below the conduction-band bottom. (0/−1) lies 7.51 eV above the valence-band top and 1.21 eV below the conduction-band bottom. A missing state could only deepen the donor level.", "At a charge of +1, it has 9 F at 1.98 to 2.15 Å, where Th had 9 F at 2.29 to 2.44 Å. At a charge of 0, with one unpaired electron and 92% of the atoms' spin on one Ta, it has 8 F at 2.03 to 2.16 Å, where Th had 9 F at 2.29 to 2.44 Å (of which 1 F is now 4.52 Å away), and lies 0.3 Å off the site, and one F atom has moved 1.9 Å away from the defect's site. At a charge of −1, with two unpaired electrons and 91% of the atoms' spin on one Ta, it has 7 F at 2.07 to 2.21 Å, where Th had 9 F at 2.29 to 2.44 Å (of which 2 F are now 3.61 to 4.54 Å away), and lies 0.4 Å off the site, and one F atom has moved 1.9 Å away from the defect's site.", "Formation energy, not settled: 0.13 eV with the Fermi level in mid-gap (−4.23 eV at the valence-band top and 0.57 eV at the conduction-band bottom), under the conditions of growth that favour the defect most, with chemical potentials, counted from the elements at 0 K, of 0.00 eV for Ta and −4.80 eV for Th, in equilibrium with elemental Ta, solid Rb₂TaF₇ from the Materials Project and solid Rb₃TaF₈ (structure by analogy). Where the energy is below zero, the defect would form until it had moved the Fermi level.", "At a charge of 0 the defect can capture a hole from the valence-band top, which frees 6.01 eV. Its luminescence isn't settled, since its levels aren't, so these numbers are only for information. The atoms then rearrange, by 12.5 amu^½ Å in mass-weighted distance, and give 1.89 eV to phonons, so the emission peaks at 4.13 eV. Of that relaxation, 0.73 eV is the correction for the cell's size, mostly for the ions' polarisation beyond it. The motion and its forces are only those within the cell. An atom moves by 1.5 Å or more, so that distance is too long if a like site lies nearer. By the forces that set off that motion, the phonons' mean energy is 48 meV, and so the Huang–Rhys factor is 40. That makes the band 0.71 eV wide at half its height in the cold, and 0.83 eV at 300 K. The two states' parabolas cross 2.3 eV up, which is the classical barrier to capture without light. Any error in HSE06's gap passes into these energies.", "At a charge of −3 at least one starting structure didn't settle, or rearranged the whole cell, and is left out. Where Ta has a partly filled d or f shell, its levels are less sure, since r²SCAN misplaces such a shell. Much of the conduction-band bottom lies on Th, whose 5f levels r²SCAN misplaces, so the defect's levels are less sure than usual."], "on_the_method": {"known_error": "Twenty donors' levels were 0.15 eV from measured ones on average, but the seven deeper than 0.1 eV were 0.4 off and the worst 1.4; formation energies were 0.5 eV off for Schottky and Frenkel pairs, nearly all in halides, and a like calculation of neutral oxygen vacancies was 0.8 eV off."}}, "run_times": {"this_property": ["Our DFT code, r²SCAN single point (9 atoms, 96 k-points): 7 s on 4 vCPUs (AMD EPYC).", "Our DFT code, HSE06 single point with band energies (9 atoms, 45 k-points, bands at 3 k-points): 20 s on 16 vCPUs (AMD EPYC).", "Our DFT code, r²SCAN single point with band energies (9 atoms, 200 k-points, bands at 4 k-points): 10 s on 4 vCPUs (AMD EPYC).", "Our DFT code, r²SCAN DFPT Γ-point phonons, permittivity and Born charges with their ground state (9 atoms, 96 k-points, further k-points of its own for the field's response): 19 s on 16 vCPUs (AMD EPYC).", "pydefect, finite-size charge corrections, 23 runs: 1 to 4 s each on 4 vCPUs, summing to 56 s.", "Its runs, timed or not, include those on the perfect crystal, and any on an element, but not those behind its hull of competing phases."]}}